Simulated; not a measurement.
{"formula": "NbMo3Mn8", "space_group": "P3m1", "property": "electric field gradients and quadrupole couplings", "method": {"name": "r²SCAN", "program": "dft", "known_error": "In our tests on 74 crystals, none a known magnet or with a U, 83 quadrupole couplings lay typically 10% from the measured ones, but small ones can be far off, and in four salts with nearly degenerate d orbitals Fe's Mössbauer splittings were mostly 1.6 to 3 times too large."}, "notes": ["The gradients are for atoms at rest. Vzz is the tensor's principal value of largest size. A coupling is the size of eQVzz/h, for the isotope's tabulated quadrupole moment Q (Stone, IAEA, INDC(NDS)-0833, 2021). A site's number counts its element's sites in the structure's order.", "The remaining notes are on the crystal's structure and ground state.", "r²SCAN can give a metal moments that are too large, or that the real one lacks, and can choose the wrong order."], "caution": "Some of these results are doubtful; see the notes after them.", "values": {"sites": {"Nb": {"Vzz_1e21_V_per_m2": 4.09, "asymmetry": 0.75, "Vzz_axis": "at right angles to c", "isotope": "93Nb", "quadrupole_coupling_size_MHz": 31.7, "highest_NQR_line_MHz": 5.03}, "Mo1": {"Vzz_1e21_V_per_m2": 5.01, "asymmetry": 0.68, "isotope": "95Mo", "quadrupole_coupling_size_MHz": 2.67, "highest_NQR_line_MHz": 0.743}, "Mo2": {"Vzz_1e21_V_per_m2": 5.36, "asymmetry": 0.6, "isotope": "95Mo", "quadrupole_coupling_size_MHz": 2.85, "highest_NQR_line_MHz": 0.806}, "Mo3": {"Vzz_1e21_V_per_m2": 4.28, "asymmetry": 0.55, "isotope": "95Mo", "quadrupole_coupling_size_MHz": 2.28, "highest_NQR_line_MHz": 0.649}, "Mn1": {"Vzz_1e21_V_per_m2": -2.74, "asymmetry": 0.46, "isotope": "55Mn", "quadrupole_coupling_size_MHz": 21.8, "highest_NQR_line_MHz": 6.31}, "Mn2": {"Vzz_1e21_V_per_m2": -3.42, "asymmetry": 0.27, "isotope": "55Mn", "quadrupole_coupling_size_MHz": 27.3, "highest_NQR_line_MHz": 8.08}, "Mn3": {"Vzz_1e21_V_per_m2": 1.33, "asymmetry": 0.55, "isotope": "55Mn", "quadrupole_coupling_size_MHz": 10.6, "highest_NQR_line_MHz": 3.04}, "Mn4": {"Vzz_1e21_V_per_m2": 1.34, "asymmetry": 0.81, "isotope": "55Mn", "quadrupole_coupling_size_MHz": 10.7, "highest_NQR_line_MHz": 2.92}}}, "structure": {"cell": {"a": 4.95, "c": 7.865}, "sites": [["Nb", "1a", 0, 0, 0], ["Mo", "1a", 0, 0, 0.359], ["Mo", "1b", "1/3", "2/3", 0.5004], ["Mo", "1b", "1/3", "2/3", 0.8508], ["Mn", "1c", "2/3", "1/3", 0.4279], ["Mn", "1c", "2/3", "1/3", 0.9275], ["Mn", "3d", 0.4936, 0.5064, 0.1804], ["Mn", "3d", 0.8396, 0.1604, 0.6757]], "relaxed_in": "r²SCAN", "starting_structure": "a calculated one from the Alexandria database"}, "ground_state": {"method": "r²SCAN", "program": "dft", "energy_above_hull_meV_per_atom": 86, "magnetic_order": "antiferromagnetic"}, "notes_on_the_results": {"notes": ["By Löwdin's projections, Nb's d orbitals hold 4.48 electrons, and dxy + dx²−y² − (dxz + dyz)/2 − dz² is +0.09, with z along the axis of Vzz. These counts move charge from anions to cations, so they compare only between sites with like neighbours, and to about 0.03 electron. A positive imbalance makes Vzz more positive, but uneven p orbitals, which aren't counted, often outweigh it.", "At Mo1, Mo2, Mo3, Mn1, Mn2, Mn3 and Mn4, a coarser mesh of k-points may change the gradient by up to a quarter, or by 0.04 × 10²¹ V/m² where it is small.", "The gradients are those of the magnetic state, whose order, uneven filling of the orbitals or slight distortion can give a site a gradient or an asymmetry that the structure's symmetry forbids. Where it makes a site's atoms differ, the largest is given. Vzz runs from −1.18 to +1.34 at Mn4. An NQR line leaves out the hyperfine field of that order, which would split it.", "Where the asymmetry is near 1, Vzz's sign and axis say little.", "The remaining notes are on the crystal's structure and ground state.", "A non-collinear magnetic order, of which none was calculated, is likely to be lower.", "In its magnetic order, a distortion strains the crystal by up to 1.0% and shifts atoms by up to 0.07 Å, which is averaged out in the structure that is given."]}, "run_times": {"this_property": ["r²SCAN single point with electric field gradients, 2 runs (24 atoms, spin-polarised): 2.0 min (280 k-points) and 5.7 min (560 k-points) on 16 vCPUs (AMD EPYC).", "r²SCAN single point (24 atoms, 280 k-points, spin-polarised): 2.1 min on 16 vCPUs (AMD EPYC).", "Together these used 2.6 vCPU-hours."]}}